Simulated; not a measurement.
{"formula": "Ca2MgCu3Ga4", "space_group": "P-4m2", "property": "relaxed structure and formation energy", "method": {"name": "r²SCAN", "program": "dft", "known_error": "On alloys and other crystals with few anions or none in our tests, it missed measured formation enthalpies by 0.05 eV per atom and volumes by 1.5% on average. Its competing phases and elements may have used any of our builds. Put on one zero, their energies agreed within 0.13 meV per atom in nine of ten, but about one magnetic run in fifty ended in another state."}, "notes": ["A learned potential took the relaxation's first steps, and DFT finished it. No distortion of lower symmetry was looked for, except any that an order of spins or orbitals brings, so the crystal may be unstable against one.", "The hull is built from a list of measured and predicted phases of these elements, in the same method. Most of those were relaxed by a learned potential and then loosely by DFT, which in a few left the potential's cell as it was.", "In our tests the cohesive energies of 22 transition metals missed by 0.4 eV per atom on average, and a compound carries its elements' errors in proportion.", "The states at the Fermi level are averaged over about 0.1 eV.", "A label such as Cu1 counts that element's sites, in the structure's order.", "The formation energy is relative to fcc Ca, hcp Mg, fcc Cu and α-Ga.", "Our list of phases has no other structure of this formula, so none was compared."], "values": {"formation_energy_eV_per_atom": -0.322, "energy_above_hull_meV_per_atom": 83, "cohesive_energy_eV_per_atom": 3.21, "band_gap_eV": 0.0, "states_at_fermi_level_per_eV_per_atom": 0.42, "unenhanced_sommerfeld_coefficient_mJ_per_K2_per_mol_of_atoms": 1.0, "density_g_per_cm3": 5.17, "volume_Å3_per_atom": 18.43, "magnetic_order": "none", "dimensions_of_bonding": 3, "is_polar": false, "nearest_neighbours_Å": {"Cu–Ga": 2.41, "Mg–Ga": 2.64, "Ca–Cu": 3.14}, "neighbours": {"Ca": "6 Cu (4 at 3.14 and 2 at 3.53 Å), 8 Ga (4 at 3.15 and 4 at 3.29 Å) and 2 Mg at 3.53 Å", "Mg": "4 Ga at 2.64 Å, 4 Cu at 2.91 Å and 4 Ca at 3.53 Å [distorted cuboctahedron]", "Cu1": "4 Ga at 2.64 Å, 4 Mg at 2.91 Å and 4 Ca at 3.53 Å [distorted cuboctahedron]", "Cu2": "5 Ga (1 at 2.41 and 4 at 2.47 Å) and 4 Ca at 3.14 Å", "Ga1 and Ga2": "4 Cu at 2.47 Å, 4 Ga at 2.91 Å and 4 Ca at 3.29 Å [distorted cuboctahedron]", "Ga3": "3 Cu (1 at 2.41 and 2 at 2.64 Å), 2 Mg at 2.64 Å and 4 Ca at 3.15 Å"}, "lowest_mixture_of_other_formulas": [{"formula": "CaGa2", "space_group": "P6_3/mmc", "share_of_atoms": 0.5, "formation_energy_eV_per_atom": -0.601, "structure_is_from": "the Materials Project"}, {"formula": "Mg2Cu3Ga", "space_group": "P6_3/mmc", "share_of_atoms": 0.3, "formation_energy_eV_per_atom": -0.238, "structure_is_from": "Alexandria"}, {"formula": "CaCu5", "space_group": "P6/mmm", "share_of_atoms": 0.1, "formation_energy_eV_per_atom": -0.115, "structure_is_from": "the Materials Project"}, {"formula": "CaCu4Ga", "space_group": "Cmmm", "share_of_atoms": 0.1, "formation_energy_eV_per_atom": -0.212, "structure_is_by_analogy": true}], "energy_above_that_mixture_meV_per_atom": 83}, "structure": {"cell": {"a": 4.114, "c": 10.889}, "sites": [["Ca", "2g", 0, 0.5, 0.264], ["Mg", "1a", 0, 0, 0], ["Cu", "1b", 0.5, 0.5, 0], ["Cu", "2g", 0, 0.5, 0.6264], ["Ga", "1c", 0.5, 0.5, 0.5], ["Ga", "1d", 0, 0, 0.5], ["Ga", "2g", 0, 0.5, 0.8477]], "relaxed_in": "r²SCAN", "before_relaxation": {"source": "a calculated one from the Alexandria database", "space_group": "P-4m2", "cell": {"a": 4.136, "c": 11.114}, "sites": [["Ca", "2g", 0, 0.5, 0.2644], ["Mg", "1a", 0, 0, 0], ["Cu", "1b", 0.5, 0.5, 0], ["Cu", "2g", 0, 0.5, 0.6291], ["Ga", "1c", 0.5, 0.5, 0.5], ["Ga", "1d", 0, 0, 0.5], ["Ga", "2g", 0, 0.5, 0.8481]]}}, "notes_on_the_results": {"notes": ["No lower state came from starting with parallel spins."]}, "run_times": {"relaxation_and_ground_state": ["The learned potential PET-MAD, first guess at the structure, which DFT may not use (10 atoms): 12 s on 4 vCPUs (AMD EPYC).", "r²SCAN single point, 5 runs (10 atoms): from 15 s (196 k-points, light settings) to 30 s (486 k-points) on 4 vCPUs (AMD EPYC), summing to 1.9 min.", "r²SCAN relaxation (10 atoms, 196 k-points, 5 steps): 32 s on 4 vCPUs (AMD EPYC).", "r²SCAN single point with band energies (10 atoms, 256 k-points, bands at 126 k-points): 16 s on 16 vCPUs (AMD EPYC).", "Together these used 15 vCPU-minutes."]}}